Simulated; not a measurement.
{"formula": "TaPd2Cu", "space_group": "I4/mmm", "property": "plasma frequency and Fermi velocity", "method": {"name": "r²SCAN", "program": "The DFT code and BoltzTraP2 26.3.1", "known_error": "In our tests on 28 metals, its plasma frequencies missed the measured ones by 13% in the median and were mostly too high, most of all in the magnets Fe and FeSn, at 1.7 and 2.6 times the measured."}, "notes": ["BoltzTraP2 interpolated the bands from 725 irreducible k-points. The sums over the Fermi surface are at 300 K, without spin–orbit coupling. The plasma frequency is Drude's, unscreened. All electrons are taken to have one mean free path λ, which isn't calculated. Correlations that make electrons heavier are left out."], "values": {"plasma_frequency_eV": 2.89, "rms_fermi_velocity_1e5_m_per_s": 3.25, "resistivity_times_mean_free_path_1e-16_ohm_m2": 23.1, "lowest_plasma_frequency_eV": 2.32, "highest_plasma_frequency_eV": 3.13, "resistivity_times_mean_free_path_along_best_axis_1e-16_ohm_m2": 21.8, "resistivity_times_mean_free_path_along_worst_axis_1e-16_ohm_m2": 26.3}, "structure": {"cell": {"a": 3.867, "c": 7.765}, "sites": [["Ta", "2a", 0, 0, 0], ["Pd", "4d", 0, 0.5, 0.25], ["Cu", "2b", 0, 0, 0.5]], "relaxed_in": "r²SCAN", "starting_structure": "a calculated one from the Alexandria database"}, "ground_state": {"method": "r²SCAN", "program": "dft", "energy_above_hull_meV_per_atom": 26, "magnetic_order": "none"}, "notes_on_the_results": {"notes": ["The plasma frequency is 3.13 eV in the ab plane and 2.32 along c, with a root mean square of 2.89. On their own k-mesh, these sums have 0.44 states per eV and atom at the Fermi level.", "The resistivity times λ is 21.8 × 10⁻¹⁶ Ω m² in the ab plane and 26.3 along c, with a harmonic mean of 23.1."]}, "run_times": {"this_property": ["r²SCAN single point with band energies, 5 runs (4 atoms, 800 k-points): from 7 s (bands at 114 k-points) to 17 s (bands at 725 k-points) on 4 vCPUs (AMD EPYC), summing to 60 s.", "BoltzTraP2, band interpolation and Boltzmann transport, 3 runs (4 atoms, 4 bands): from 7 s (114 irreducible k-points) to 9 s (301 irreducible k-points) on 4 vCPUs (Intel Xeon), summing to 24 s.", "Together these used 5.6 vCPU-minutes."]}}